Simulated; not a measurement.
{"formula": "Mg2HgZnS4", "space_group": "I-42m", "property": "point defect", "of": {"defect": "Al on Mg's site"}, "method": {"name": "HSE06 supercell at one k-point, with the atoms held where r²SCAN left them after a search in PBEsol, and corrected for its size", "program": "VASP 6.6.1, with our DFT code for the band gap and the permittivities, and pydefect 0.10.1 for the correction"}, "notes": ["Charges from +1 to −1 were calculated, in a supercell of 48 atoms whose images lie 10.6 Å apart. There, at one mean-value k-point, away from Γ, VASP relaxed eight defect structures with PBEsol, and then, with r²SCAN, the best at each charge that the defect held. A relaxation stops, often at its first step in the second functional, once it is predicted to gain under 4 meV more in the first or 8 meV in the second, and that gain is counted. One that runs out of steps may have up to 50 meV left. The size correction (after Kumagai and Oba) uses a static permittivity of 9.2 to 9.3 by axis.", "Only the nearest neighbours are listed, so longer bonds may be left out.", "The remaining notes are on the crystal's structure and ground state.", "The gap in r²SCAN is typically 20 to 30% too narrow, by our tests."], "caution": "Some of these results are doubtful; see the notes after them.", "values": {"host_band_gap_eV": 2.79, "stable_charges": [1, 0], "further_charges_may_be_stable": true, "transition_levels": [{"charges": "+1/0", "above_valence_band_eV": 2.75, "below_conduction_band_eV": 0.04, "kind": "shallow donor"}]}, "structure": {"cell": {"a": 5.691, "c": 11.155}, "sites": [["Mg", "4d", 0, 0.5, 0.25], ["Hg", "2a", 0, 0, 0], ["Zn", "2b", 0, 0, 0.5], ["S", "8i", 0.2326, 0.2326, 0.374]], "relaxed_in": "r²SCAN", "starting_structure": "a calculated one from the Alexandria database"}, "ground_state": {"method": "r²SCAN", "program": "our DFT code", "energy_above_hull_meV_per_atom": 29, "magnetic_order": "none"}, "notes_on_the_results": {"notes": ["VASP then ran HSE06 on two of the defect's structures and on the perfect cell, with the atoms held. Those are the states that were stable in r²SCAN or might become so, and the hybrid hasn't tested any other charge. The valence-band top is the perfect cell's highest level, moved by r²SCAN's step from its k-point to the true top, and the gap of 2.8 eV is HSE06's by our DFT code. These values leave out spin–orbit coupling, which hardly changes the ground state's gap.", "As the Fermi level rises through the gap, the defect's charge goes from +1 to 0. (+1/0) is shallow: no deeper state of its electron was found, and a hydrogen-like model with a calculated band mass of 0.23 free-electron masses binds it by roughly 0.037 eV. No negative state was found to be stable in the gap (but no starting structure put a second electron into the first one's distortion).", "Counting from the valence-band top, the study from r²SCAN's energies, in the same gap, has (+1/0) at 2.67 eV. That study's energy at a charge of 0 isn't plain r²SCAN's, whose self-interaction tends to spread a carrier. The trapped electron's energy is taken from its orbital, as calculated in the same structure without that carrier. Not all of that study's levels are settled.", "At a charge of +1, it has 4 S at 2.29 Å, where Mg had 4 S at 2.45 Å.", "At a charge of −1 the extra electrons spread widely from each of the search's usual starting structures that settled in PBEsol, whose conduction band lies too low. So two distorted starting structures were relaxed again at a k-point where that band lies 0.44 eV higher. The lowest structure that kept those electrons localised was relaxed in r²SCAN at the usual k-point, and kept them there too.", "A shallow level's depth isn't the hybrid's own, since the model takes its mass and permittivity from the study in r²SCAN. HSE06 often makes so wide a gap too narrow, by a few tenths of an eV or, in the widest, by over 2 eV, so levels may lie further from one edge or both than is given, and one just inside the true gap may be missed."], "on_the_method": {"known_error": "Twenty donors' levels were 0.13 eV from measured ones on average, but the eight deeper than 0.1 eV were 0.3 off and the worst 1.2."}}, "run_times": {"this_property": ["Our DFT code, r²SCAN single point (8 atoms, 75 k-points): 4 s on 4 vCPUs (AMD EPYC).", "Our DFT code, HSE06 single point (8 atoms, 75 k-points): 25 s on 16 vCPUs (AMD EPYC).", "Our DFT code, r²SCAN single point with band energies (8 atoms, 5×5×5 k-mesh, bands at 4 k-points): 6 s on 4 vCPUs (AMD EPYC).", "Our DFT code, r²SCAN DFPT Γ-point phonons, permittivity and Born charges with their ground state (8 atoms, 75 k-points, further k-points of its own for the field's response): 23 s on 16 vCPUs (AMD EPYC).", "pydefect, finite-size charge corrections, 13 runs: 2 to 3 s each on 4 vCPUs (AMD EPYC), summing to 30 s.", "Its runs, timed or not, include those on the perfect crystal, and the semilocal search for the defect's structures."]}}